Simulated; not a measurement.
{"formula": "Ba2YGaTe5", "space_group": "Cmc2_1", "property": "point defect", "of": {"defect": "Mg on Ga's site"}, "method": {"name": "r²SCAN+rVV10 supercell at one k-point, searched from several starting structures in PBEsol, corrected for its size, and set against HSE06's band edges", "program": "VASP 6.6.1, with our DFT code for the band edges and the permittivity, and pydefect 0.10.1 for the correction", "known_error": "Twenty-four acceptors' levels were 0.26 eV from measured ones on average, and mostly too deep; formation energies were 0.5 eV off for Schottky and Frenkel pairs, nearly all in halides, and a like calculation of neutral oxygen vacancies was 0.8 eV off."}, "notes": ["Charges from +1 to −1 were calculated, in a supercell of 54 atoms whose images lie 12.1 Å apart. There, at one mean-value k-point, away from Γ, VASP relaxed ten defect structures with PBEsol, and then, with r²SCAN+rVV10, the best at each charge that the defect held. A relaxation stops, often at its first step in the second functional, once it is predicted to gain under 4 meV more in the first or 8 meV in the second, and that gain is counted. One that runs out of steps may have up to 50 meV left. The size correction (after Kumagai and Oba) uses a static permittivity of 13.4 to 14.4 by axis.", "The remaining notes are on the crystal's structure and ground state.", "Without spin–orbit coupling, a narrow gap in r²SCAN+rVV10 of a compound of Sb, Te, Hg or Tl can be too wide as well as too narrow.", "With spin–orbit coupling a gap in r²SCAN+rVV10 is usually too narrow, so it needn't be nearer the real one than the gap without."], "caution": "Some of these results are doubtful; see the notes after them.", "structure": {"cell": {"a": 4.467, "b": 20.16, "c": 14.149}, "sites": [["Ba", "4a", 0, 0.1215, 0], ["Ba", "4a", 0, 0.1268, 0.3612], ["Y", "4a", 0, 0.204, 0.6625], ["Ga", "4a", 0, 0.4405, 0.2609], ["Te", "4a", 0, 0.0439, 0.653], ["Te", "4a", 0, 0.2969, 0.0175], ["Te", "4a", 0, 0.3126, 0.3168], ["Te", "4a", 0, 0.3518, 0.6795], ["Te", "4a", 0, 0.4984, 0.9207]], "relaxed_in": "r²SCAN+rVV10", "starting_structure": "a measured one from the Crystallography Open Database"}, "values": {"host_band_gap_eV": 1.08, "stable_charges": [1, -1], "further_charges_may_be_stable": true, "transition_levels": [{"charges": "+1/-1", "above_valence_band_eV": 0.07, "below_conduction_band_eV": 1.01}], "formation_energy_with_fermi_level_at_valence_band_top_eV": {"+1": 0.54, "-1": 0.69}, "formation_energy_with_fermi_level_in_mid_gap_eV": 0.15, "growth_for_these_energies": {"favours_the_defect": "most", "chemical_potentials_from_elements_at_0_K_eV": {"Mg": -2.02, "Ga": -1.04}, "in_equilibrium_with": ["solid BaGa₂Te₄ (structure by analogy)", "solid BaY₂Te₄ from the Materials Project", "solid BaTe₂ from the Materials Project", "solid Ba₂MgTe₃ from Alexandria"]}}, "ground_state": {"method": "r²SCAN+rVV10", "program": "our DFT code", "energy_above_hull_meV_per_atom": 0, "magnetic_order": "none"}, "notes_on_the_results": {"notes": ["Aligned by the mean electrostatic potential, HSE06's valence-band top lies 0.23 eV below r²SCAN+rVV10's, and its conduction-band bottom 0.17 eV above r²SCAN+rVV10's, whose gap is 0.68 eV with the supercell's settings. These values leave out spin–orbit coupling, which narrows the ground state's gap by 0.23 eV. Unless it is said below, a deep level stays put while those edges move, so its depth changes by that edge's shift.", "The level (+1/−1) takes more than one electron at once, but there the charge 0 lies 0.03 eV higher with its hole self-trapped (and its self-interaction taken out), so near that a negative U isn't shown.", "At a charge of −1, it has 4 Te at 2.72 to 2.86 Å, where Ga had 4 Te at 2.58 to 2.72 Å. At a charge of +1, it has 4 Te at 2.79 to 2.88 Å, where Ga had 4 Te at 2.58 to 2.72 Å (of which 1 Te is now 3.66 Å away), and lies 1.5 Å off the site, and two Te have formed a bond of 2.84 Å.", "These further numbers aren't settled. The distortion that traps the hole costs 0.45 eV, so that its light would peak at 0.58 eV.", "With the Fermi level at the valence-band top, the formation energy is 0.65 eV at a charge of 0. By these runs that charge is never stable.", "With the Fermi level less than 0.39 eV below the conduction-band bottom its energy is below zero, so it would form until it had pushed the Fermi level back.", "The level (+1/−1) lies so near the valence-band top that the charge +1 may not be stable. This Mg has no valence electron left to give once the defect's charge is −1, so at +1 the further holes are on the host's atoms. Only the nearest neighbours are listed, so longer bonds may be left out."]}, "run_times": {"this_property": ["Our DFT code, r²SCAN single point (18 atoms, 20 k-points): 29 s on 4 vCPUs (AMD EPYC).", "Our DFT code, r²SCAN single point (18 atoms, 81 k-points): 22 s on 16 vCPUs (AMD EPYC).", "Our DFT code, r²SCAN single point with band energies, 2 runs (18 atoms, 40 k-points): 23 s (bands at 16 k-points) and 54 s (bands at 66 k-points) on 16 vCPUs (AMD EPYC).", "Our DFT code, r²SCAN single point with band energies (18 atoms, 40 k-points, bands at 4 k-points): 37 s on 4 vCPUs (AMD EPYC 9R45).", "Our DFT code, HSE06 single point with band energies (18 atoms, 24 k-points, bands at 1 k-point): 4.0 min on 32 vCPUs (AMD EPYC).", "Our DFT code, r²SCAN DFPT Γ-point phonons, permittivity and Born charges with their ground state (18 atoms, 81 k-points, further k-points of its own for the field's response): 16 s on one H100 GPU.", "pydefect, finite-size charge corrections, 13 runs: 3 to 4 s each on 4 vCPUs (AMD EPYC), summing to 40 s.", "Its runs, timed or not, include those on the perfect crystal, and any on an element, but not those behind its hull of competing phases."]}}